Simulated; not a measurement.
{"formula": "BaAcAsTe", "space_group": "R3m", "property": "relaxed structure and formation energy", "method": {"name": "r²SCAN+rVV10", "program": "dft", "known_error": "On compounds with a large volume per atom in our tests, it missed measured formation enthalpies by 0.06 eV per atom and volumes by 1.7% on average."}, "notes": ["A learned potential took the relaxation's first steps, and DFT finished it. No distortion of lower symmetry was looked for, except any that an order of spins or orbitals brings, so the crystal may be unstable against one.", "The values with spin–orbit coupling rest on a further run, with no atom moved. All the others leave it out.", "The hull is built from a list of measured and predicted phases of these elements, in the same method. Most of those were relaxed by a learned potential and then loosely by DFT, which in a few left the potential's cell as it was.", "The formation energy is relative to bcc Ba, fcc Ac, grey As and trigonal Te.", "Our list of phases has no other structure of this formula, so none was compared.", "Actinium has no stable isotope, so this crystal is radioactive.", "Without spin–orbit coupling, a narrow gap in r²SCAN+rVV10 of a compound of Sb, Te, Hg or Tl can be too wide as well as too narrow.", "With spin–orbit coupling a gap in r²SCAN+rVV10 is usually too narrow, so it needn't be nearer the real one than the gap without."], "structure": {"cell": {"a": 4.697, "c": 23.72}, "sites": [["Ba", "3a", 0, 0, 0], ["Ac", "3a", 0, 0, 0.4843], ["As", "3a", 0, 0, 0.7502], ["Te", "3a", 0, 0, 0.2393]], "relaxed_in": "r²SCAN+rVV10", "before_relaxation": {"source": "a calculated one from the Alexandria database", "space_group": "R3m", "cell": {"a": 4.725, "c": 23.905}, "sites": [["Ba", "3a", 0, 0, 0], ["Ac", "3a", 0, 0, 0.4843], ["As", "3a", 0, 0, 0.7507], ["Te", "3a", 0, 0, 0.2386]]}}, "values": {"formation_energy_eV_per_atom": -1.867, "energy_above_hull_meV_per_atom": 78, "cohesive_energy_eV_per_atom": 4.77, "band_gap_eV": 1.13, "gap_is_direct": false, "least_direct_gap_eV": 1.28, "density_g_per_cm3": 6.23, "volume_Å3_per_atom": 37.76, "magnetic_order": "none", "formation_energy_with_spin_orbit_eV_per_atom": -1.863, "band_gap_with_spin_orbit_eV": 0.96, "least_direct_gap_with_spin_orbit_eV": 1.14, "dimensions_of_bonding": 3, "is_polar": true, "nearest_neighbours_Å": {"Ac–As": 3.15, "Ba–As": 3.36, "Ac–Te": 3.43}, "neighbours": {"Ba": "3 As at 3.36 Å and 3 Te at 3.51 Å [BaAs₃Te₃ octahedron, angles 84 to 94°]", "Ac": "3 As at 3.15 Å and 3 Te at 3.43 Å [AcAs₃Te₃ octahedron, angles 87 to 96°]", "As": "3 Ac at 3.15 Å and 3 Ba at 3.36 Å", "Te": "3 Ac at 3.43 Å and 3 Ba at 3.51 Å"}, "lowest_mixture_of_other_formulas": [{"formula": "AcAs", "space_group": "Fm-3m", "share_of_atoms": 0.5, "formation_energy_eV_per_atom": -1.778, "structure_is_by_analogy": true}, {"formula": "BaTe", "space_group": "Fm-3m", "share_of_atoms": 0.5, "formation_energy_eV_per_atom": -2.114, "structure_is_from": "the Materials Project"}], "energy_above_that_mixture_meV_per_atom": 78}, "notes_on_the_results": {"notes": ["Through its 3 As and 3 Te, Ba shares edges with 6 Ba and 6 Ac, and corners with 6 Ac. Through its 3 As and 3 Te, Ac shares edges with 6 Ba and 6 Ac, and corners with 6 Ba.", "No moments survive from a start with parallel spins.", "The band gap is indirect, from Γ to the zone-boundary point k = (0, 0.5, 1). The least direct gap lies at the zone-boundary point k = (0, 0.5, 1). Here k is in the reciprocal axes of the conventional cell."]}, "run_times": {"relaxation_and_ground_state": ["The learned potential PET-MAD, first guess at the structure, which DFT may not use (4 atoms): 13 s on 4 vCPUs (Intel Xeon).", "r²SCAN+rVV10 single point, 2 runs (4 atoms): 20 s (49 k-points) and 35 s (64 k-points, spin-polarised) on 4 vCPUs (Intel Xeon).", "r²SCAN+rVV10 relaxation, 2 runs (4 atoms): 1.7 min (256 k-points, 5 steps) and 2.4 min (64 k-points, 10 steps) on 4 vCPUs (Intel Xeon).", "r²SCAN+rVV10 single point with band energies, 2 runs (4 atoms, 64 k-points): 17 s (bands at 9 k-points) and 32 s (bands at 48 k-points) on 4 vCPUs (Intel Xeon).", "r²SCAN+rVV10+SOC single point with band energies (4 atoms, 49 k-points, bands at 8 k-points): 51 s on 4 vCPUs (Intel Xeon).", "r²SCAN+rVV10+SOC single point with band energies (4 atoms, 49 k-points, with a search for the band edges over many further k-points): 55 s on 16 vCPUs (Intel Xeon).", "Together these used 42 vCPU-minutes."]}}